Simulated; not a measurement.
{"material": "amorphous SiO₂/largely crystalline HfO₂ with an oxide layer of 50% Ti and 50% U", "family": "dipole layers between amorphous silica and largely crystalline hafnia", "design": {"dopant": "U", "codopant": "Ti", "share": 50}, "added_cations_1e14_per_cm2": {"Ti": 3.63, "U": 3.63}, "method": "Learned potentials made this structure. NEP89 quenched the two films, and PET-MAD relaxed them, and then, with every mass set to 25 u, melted the middle of the stack at 5000 K, held it at 3200 K for 4.5 ps, cooled it to 1400 K in 9 ps and then to 100 K, and relaxed it. r²SCAN at 500 eV (PAW, Γ point, dipole correction) then relaxed it for up to 12 steps, towards 0.12 eV/Å. Atoms tagged 0 stayed where the potentials put them, and those tagged 2 moved as one body. The undoped stacks' and crystalline oxides' values were calculated beforehand in the DFT code, with the same PAW files. A threshold shift is the vacuum step of a blank, which is the same stack with a layer of HfO₂, less this stack's.", "check_against_measurements": "This method missed its check: for six elements, differences between mean shifts were 0.32 V off, where 0.25 was allowed and predicting no change gives 0.44. That supports a large change's direction, and not its size. The other quantities are unchecked. Measured with Ti alone, in other stacks: about +0.25 V for 1 nm of its oxide (Maeng et al., Applied Physics Letters 96, 082905, 2010). No measured shift was compared for U.", "limits": "There is no silicon channel, gate metal or fixed charge, and the layer was put at the interface by hand. The potentials have no explicit long-range electrostatics. PET-MAD's energies favour large dipoles more than r²SCAN's do, so it probably exaggerates differences between layers. The slab's free faces can set its gap. The melt's height is fixed by an assumed volume for each oxide, which the added thickness mostly repeats.", "note": "This is one small glass. Its step scatters from glass to glass by 0.6 to 1.2 V, depending on the layer, so only the mean of many is a prediction. A state's shares are as the DFT code divides it among the atoms, and another division would give other shares.", "zero_of_the_shifts": "The blank only adds HfO₂ to HfO₂, which should shift nothing, yet its vacuum step lies 0.26 ± 0.05 V from that of the stack with no layer, for an unknown cause. So the zero of these shifts is unsure by about that much, and those from the blank were mostly more negative than the measured ones. This layer's mean shift is negative from the blank and positive from the stack with no layer, so the calculation doesn't show which way it moves a threshold.", "threshold_shift_of_all_cells_V": {"mean": -0.193, "standard_error": 0.068, "cells": 116, "mean_from_the_stack_with_no_layer": 0.072}, "r2SCAN": {"vacuum_step_hafnia_less_silica_eV": -0.693, "slab_gap_eV": 1.18, "highest_filled_state_shares": {"O": 0.95, "Si": 0.0, "Hf": 0.04, "U": 0.0, "Ti": 0.0}, "lowest_empty_state_shares": {"O": 0.12, "Si": 0.0, "Hf": 0.0, "U": 0.87, "Ti": 0.0}, "threshold_shift_V": -0.947, "largest_force_left_eV_per_angstrom": 0.224, "dopants": {"Ti": {"effective_coordination_number": 4.18, "oxygen_bond_angstrom": 1.854, "share_of_its_oxygens_on_Si": 0.23, "share_of_its_oxygens_on_Hf": 0.62}, "U": {"effective_coordination_number": 4.72, "oxygen_bond_angstrom": 2.038, "share_of_its_oxygens_on_Si": 0.26, "share_of_its_oxygens_on_Hf": 0.63}}, "Si_O_Si_bridges": 42, "oxygens_on_one_Si": 12, "O_O_bonds": 0}, "HSE06_on_that_structure": {"vacuum_step_hafnia_less_silica_eV": -0.731, "slab_gap_eV": 2.435}, "structure_from_the_learned_potentials": {"cell_angstrom": [10.5, 10.5, 30.0], "elements": "O O Si O Si O Si O O O O Si O Si O O Si O O O O O O Si O O O O Si O O O Si Si Si O O Si O O Si O Si O O Si Si O O Si O Si Si O Si Si O O O O O O O O O O O Si O O Si Si O O Hf Hf O O O Hf Hf O O O O Hf Hf O Hf O Hf Hf O O O O O O O Hf Hf O O O O O O O O O Hf Hf O O O Hf Hf O O Hf O Hf O O O O Hf O Hf Hf O Hf Hf O O O O O Hf O Hf O O O U O O O Ti O O O Ti O U Ti O U O Ti O O O O O O U O O O O O", "tags": "0000110011101101010100000011000010000101101100111010111101000110010010101112212211121221222121112122111121111221121212222122211122211222121212211111111111111111111111111111", "positions_angstrom": [[2.664, 7.051, 7.65], [5.564, 3.476, 8.122], [6.219, 0.589, 7.152], [2.446, 10.055, 9.062], [3.96, 6.121, 13.785], [6.589, 10.112, 10.361], [6.163, 3.412, 6.621], [1.375, 8.033, 5.618], [9.328, 9.918, 12.701], [6.668, 6.64, 10.311], [0.256, 7.303, 12.315], [8.824, 4.387, 7.439], [4.822, 6.027, 12.38], [5.64, 3.054, 11.625], [7.292, 1.156, 8.264], [0.803, 5.326, 10.73], [5.41, 6.345, 6.128], [4.09, 7.032, 10.022], [6.736, 7.254, 5.818], [0.072, 9.758, 10.29], [0.376, 8.959, 7.869], [8.032, 5.595, 8.119], [9.531, 3.603, 8.68], [0.558, 3.048, 8.702], [3.46, 4.846, 8.7], [6.916, 9.828, 6.417], [4.198, 1.496, 18.887], [6.474, 2.107, 10.622], [0.179, 8.973, 6.271], [4.008, 6.889, 5.434], [3.392, 2.081, 8.722], [5.607, 4.732, 5.804], [0.544, 3.909, 11.45], [7.649, 8.38, 6.609], [3.836, 6.4, 8.577], [9.908, 4.815, 6.299], [5.872, 1.86, 6.155], [1.055, 7.1, 13.74], [5.21, 6.528, 7.726], [1.357, 7.67, 9.922], [9.96, 0.182, 11.438], [7.77, 8.082, 8.22], [5.278, 6.991, 11.132], [9.269, 6.922, 10.1], [9.162, 8.438, 5.972], [3.307, 0.58, 8.1], [7.901, 6.805, 9.228], [0.815, 0.963, 12.013], [9.576, 3.816, 12.056], [0.934, 4.253, 6.193], [1.687, 3.539, 12.553], [4.21, 3.451, 8.986], [7.366, 0.978, 9.912], [4.588, 2.373, 12.726], [1.124, 9.129, 9.267], [5.523, 10.007, 11.597], [0.987, 2.714, 5.572], [4.518, 3.629, 10.58], [1.383, 4.032, 7.723], [1.86, 5.415, 5.56], [4.829, 0.07, 7.848], [1.003, 2.883, 10.229], [8.841, 1.047, 10.606], [2.594, 0.757, 6.644], [7.766, 3.491, 6.64], [7.654, 7.889, 13.686], [0.278, 0.039, 5.764], [2.464, 6.873, 6.03], [5.301, 8.439, 11.82], [0.528, 1.597, 7.953], [0.251, 6.836, 10.768], [1.073, 1.298, 6.423], [2.654, 9.994, 13.531], [7.554, 2.691, 19.76], [9.194, 5.567, 20.379], [2.569, 8.764, 24.146], [1.098, 8.767, 22.752], [2.404, 6.791, 17.523], [9.069, 8.775, 22.545], [2.571, 1.762, 24.145], [1.278, 7.35, 19.079], [7.757, 0.238, 20.557], [6.292, 0.398, 18.331], [1.423, 0.016, 24.566], [9.955, 8.294, 18.626], [2.57, 5.26, 24.143], [10.487, 3.514, 23.03], [10.028, 3.639, 20.832], [7.824, 5.266, 24.13], [3.868, 7.013, 24.515], [5.233, 7.015, 23.04], [8.848, 8.96, 20.441], [3.867, 0.013, 24.521], [2.576, 3.956, 19.658], [3.744, 8.94, 16.231], [7.532, 8.672, 18.81], [9.07, 1.765, 22.548], [5.169, 3.555, 20.9], [1.102, 5.263, 22.747], [5.231, 0.014, 23.042], [4.274, 7.143, 16.993], [7.779, 7.079, 20.815], [4.961, 10.335, 20.884], [2.66, 6.797, 20.441], [3.815, 8.768, 22.56], [2.392, 0.467, 17.01], [10.365, 7.124, 20.891], [4.759, 8.504, 18.627], [0.672, 5.661, 14.355], [6.345, 8.766, 22.746], [5.234, 3.514, 23.039], [8.322, 3.774, 13.646], [0.154, 5.505, 18.901], [6.347, 1.763, 22.753], [10.063, 3.092, 14.666], [10.488, 7.015, 23.028], [3.721, 8.657, 20.477], [9.12, 7.018, 24.498], [6.677, 0.012, 24.564], [7.822, 8.766, 24.131], [9.073, 5.267, 22.545], [4.515, 10.473, 17.556], [1.423, 3.515, 24.566], [9.118, 0.017, 24.508], [3.819, 1.761, 22.559], [2.174, 9.126, 19.424], [9.291, 1.696, 20.349], [8.773, 7.624, 15.85], [7.825, 1.764, 24.135], [10.485, 0.017, 23.033], [3.867, 3.51, 24.515], [3.943, 5.111, 20.359], [6.363, 7.072, 19.298], [6.347, 5.266, 22.745], [6.678, 3.518, 24.561], [1.426, 7.012, 24.561], [5.108, 7.042, 20.917], [9.118, 3.516, 24.501], [0.989, 3.716, 18.601], [3.819, 5.261, 22.559], [1.547, 3.883, 14.732], [1.101, 1.766, 22.75], [6.679, 7.016, 24.559], [0.109, 0.414, 15.464], [2.764, 1.53, 12.379], [6.703, 3.89, 12.45], [4.871, 5.777, 18.621], [7.529, 2.222, 14.65], [9.019, 8.941, 14.263], [2.693, 7.159, 13.585], [0.037, 2.018, 18.795], [6.125, 0.136, 12.963], [6.561, 0.684, 14.636], [5.157, 0.658, 15.788], [9.492, 1.876, 16.415], [7.067, 6.877, 15.118], [8.1, 6.043, 18.601], [5.932, 1.528, 19.943], [10.246, 10.439, 20.894], [8.538, 7.616, 17.652], [7.927, 10.113, 15.153], [3.353, 4.76, 14.393], [8.821, 0.587, 17.563], [2.339, 1.859, 14.397], [7.688, 5.287, 14.742], [1.339, 3.521, 16.677], [2.127, 10.223, 15.321], [6.478, 7.228, 16.963], [4.076, 0.249, 11.296], [0.511, 8.404, 14.576], [4.979, 6.691, 14.974], [8.808, 3.438, 17.088]]}, "structure_after_r2SCAN": {"cell_angstrom": [10.5, 10.5, 30.0], "elements": "O O Si O Si O Si O O O O Si O Si O O Si O O O O O O Si O O O O Si O O O Si Si Si O O Si O O Si O Si O O Si Si O O Si O Si Si O Si Si O O O O O O O O O O O Si O O Si Si O O Hf Hf O O O Hf Hf O O O O Hf Hf O Hf O Hf Hf O O O O O O O Hf Hf O O O O O O O O O Hf Hf O O O Hf Hf O O Hf O Hf O O O O Hf O Hf Hf O Hf Hf O O O O O Hf O Hf O O O U O O O Ti O O O Ti O U Ti O U O Ti O O O O O O U O O O O O", "tags": "0000110011101101010100000011000010000101101100111010111101000110010010101112212211121221222121112122111121111221121212222122211122211222121212211111111111111111111111111111", "positions_angstrom": [[2.664, 7.051, 7.65], [5.564, 3.476, 8.122], [6.219, 0.589, 7.152], [2.446, 10.055, 9.062], [4.084, 6.22, 13.648], [6.744, 10.104, 10.35], [6.163, 3.412, 6.621], [1.375, 8.033, 5.618], [9.368, 10.098, 12.659], [6.713, 6.666, 10.28], [0.257, 7.378, 12.293], [8.824, 4.387, 7.439], [4.952, 6.037, 12.278], [5.679, 3.044, 11.616], [7.292, 1.156, 8.264], [0.897, 5.383, 10.748], [5.41, 6.345, 6.128], [4.112, 7.076, 9.996], [6.736, 7.254, 5.818], [0.062, 9.788, 10.27], [0.376, 8.959, 7.869], [8.032, 5.595, 8.119], [9.531, 3.603, 8.68], [0.558, 3.048, 8.702], [3.46, 4.846, 8.7], [6.916, 9.828, 6.417], [4.365, 1.88, 18.622], [6.487, 2.094, 10.599], [0.179, 8.973, 6.271], [4.008, 6.889, 5.434], [3.392, 2.081, 8.722], [5.607, 4.732, 5.804], [0.68, 3.942, 11.427], [7.649, 8.38, 6.609], [3.836, 6.4, 8.577], [9.908, 4.815, 6.299], [5.872, 1.86, 6.155], [1.199, 7.187, 13.627], [5.21, 6.528, 7.726], [1.383, 7.711, 9.924], [10.021, 0.305, 11.371], [7.77, 8.082, 8.22], [5.333, 7.054, 11.062], [9.311, 6.912, 10.075], [9.162, 8.438, 5.972], [3.307, 0.58, 8.1], [7.938, 6.81, 9.209], [0.867, 1.06, 11.94], [9.71, 3.836, 12.035], [0.934, 4.253, 6.193], [1.852, 3.588, 12.492], [4.21, 3.451, 8.986], [7.425, 1.01, 9.89], [4.666, 2.397, 12.766], [1.12, 9.153, 9.26], [5.647, 10.049, 11.558], [0.987, 2.714, 5.572], [4.543, 3.613, 10.582], [1.383, 4.032, 7.723], [1.86, 5.415, 5.56], [4.829, 0.07, 7.848], [1.074, 2.927, 10.197], [8.914, 1.176, 10.538], [2.594, 0.757, 6.644], [7.766, 3.491, 6.64], [7.709, 7.97, 13.458], [0.278, 0.039, 5.764], [2.464, 6.873, 6.03], [5.344, 8.492, 11.774], [0.528, 1.597, 7.953], [0.283, 6.864, 10.751], [1.073, 1.298, 6.423], [2.837, 10.174, 13.349], [7.743, 3.035, 19.473], [9.437, 5.941, 20.021], [2.839, 9.134, 23.78], [1.368, 9.137, 22.386], [2.55, 7.204, 17.138], [9.339, 9.145, 22.179], [2.84, 2.132, 23.779], [1.483, 7.738, 18.77], [7.947, 0.563, 20.273], [6.45, 0.827, 18.031], [1.693, 0.385, 24.201], [10.193, 8.68, 18.193], [2.84, 5.63, 23.777], [10.756, 3.883, 22.664], [10.28, 3.982, 20.359], [8.093, 5.636, 23.764], [4.138, 7.383, 24.15], [5.502, 7.385, 22.674], [9.047, 9.33, 20.107], [4.136, 0.383, 24.155], [2.777, 4.346, 19.423], [3.842, 9.273, 15.918], [7.754, 9.011, 18.45], [9.339, 2.135, 22.182], [5.416, 3.948, 20.526], [1.371, 5.633, 22.381], [5.5, 0.384, 22.677], [4.445, 7.432, 16.733], [8.007, 7.425, 20.469], [5.19, 10.684, 20.528], [2.883, 7.19, 20.104], [4.085, 9.138, 22.194], [2.641, 0.823, 16.727], [10.588, 7.538, 20.522], [4.992, 8.855, 18.263], [0.841, 5.785, 14.306], [6.615, 9.136, 22.381], [5.504, 3.884, 22.674], [8.434, 3.803, 13.575], [0.42, 5.925, 18.599], [6.617, 2.133, 22.387], [10.233, 3.249, 14.673], [10.758, 7.385, 22.663], [3.957, 9.019, 20.137], [9.39, 7.388, 24.132], [6.947, 0.382, 24.199], [8.092, 9.136, 23.766], [9.343, 5.636, 22.179], [4.645, 10.824, 17.327], [1.692, 3.885, 24.201], [9.388, 0.387, 24.142], [4.089, 2.131, 22.193], [2.46, 9.511, 19.006], [9.506, 1.979, 19.949], [9.018, 7.592, 15.508], [8.094, 2.133, 23.77], [10.754, 0.387, 22.667], [4.137, 3.88, 24.15], [4.156, 5.49, 20.05], [6.604, 7.424, 18.947], [6.617, 5.636, 22.38], [6.948, 3.888, 24.195], [1.695, 7.382, 24.195], [5.346, 7.426, 20.552], [9.388, 3.886, 24.135], [1.139, 4.038, 18.453], [4.089, 5.63, 22.194], [1.745, 4.022, 14.634], [1.371, 2.136, 22.385], [6.949, 7.386, 24.194], [0.226, 0.406, 15.502], [2.867, 1.479, 12.38], [6.804, 3.836, 12.421], [5.057, 6.139, 18.272], [7.854, 2.243, 14.696], [9.071, 8.986, 14.099], [2.817, 7.235, 13.37], [0.495, 2.171, 18.559], [6.291, 0.185, 12.901], [6.796, 0.749, 14.559], [5.364, 0.925, 15.581], [9.794, 2.192, 16.46], [7.195, 6.956, 14.901], [8.344, 6.397, 18.251], [6.111, 1.93, 19.658], [10.47, 10.76, 20.521], [8.777, 7.936, 17.298], [8.026, 10.036, 15.174], [3.538, 4.878, 14.325], [8.96, 1.124, 17.749], [2.359, 1.893, 14.306], [7.77, 5.321, 14.627], [1.619, 3.694, 16.558], [2.071, 10.2, 15.294], [6.692, 7.545, 16.642], [4.242, 0.354, 11.209], [0.742, 8.547, 14.45], [5.1, 6.886, 14.782], [9.454, 3.849, 17.266]]}, "run_times": ["melt and quench of 2 cells with the learned potential PET-MAD, 64 runs (172 atoms): 2,239 to 7,518 s each on 4 vCPUs (AMD EPYC, Intel Xeon).", "r²SCAN relaxation, 127 runs (172 atoms): 419 to 7,161 s each on 16 vCPUs (AMD EPYC, Intel Xeon).", "HSE06 single point, 3 runs (172 atoms): 728 to 854 s each on 16 vCPUs (AMD EPYC)."]}